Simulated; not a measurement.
{"formula": "C24H28B2N4Ni", "space_group": "P-1", "property": "band gap", "method": {"name": "HSE06, without phonons or spin–orbit coupling, but for the values that name the coupling", "program": "dft", "known_error": "In our tests on crystals of molecules or rare-gas atoms, HSE06's gap was 2 to 4.6 eV narrower than our G₀W₀'s and 3.8 narrower than one measured band gap, though 0.3 above one edge of absorption."}, "notes": ["Coordinates of k are in the reciprocal axes of the conventional cell."], "values": {"band_gap_eV": 4.1, "gap_type": "indirect", "valence_top_at": "Γ", "conduction_bottom_at": "zone-boundary point k = (0.5, 0, −0.5)", "least_direct_gap_eV": 4.13, "least_direct_gap_at": "zone-boundary point k = (0.5, 0, −0.5)", "band_gap_with_spin_orbit_eV": 4.09}, "structure": {"cell": {"a": 7.461, "b": 8.663, "c": 9.251, "alpha": 115.77, "beta": 96.73, "gamma": 94.29}, "sites": [["N", "2i", 0.104, 0.1269, 0.2212], ["N", "2i", 0.2056, 0.8828, 0.9624], ["H", "2i", 0.0821, 0.3981, 0.9324], ["H", "2i", 0.0672, 0.3599, 0.2179], ["H", "2i", 0.1343, 0.2109, 0.9499], ["H", "2i", 0.1465, 0.2248, 0.7674], ["H", "2i", 0.1604, 0.7654, 0.4183], ["H", "2i", 0.2131, 0.5395, 0.5055], ["H", "2i", 0.2332, 0.6064, 0.2491], ["H", "2i", 0.2451, 0.9437, 0.7746], ["H", "2i", 0.2855, 0.0664, 0.5362], ["H", "2i", 0.3215, 0.388, 0.6704], ["H", "2i", 0.3802, 0.7997, 0.3756], ["H", "2i", 0.3921, 0.3756, 0.1319], ["H", "2i", 0.4463, 0.6463, 0.0944], ["H", "2i", 0.5075, 0.7804, 0.7049], ["Ni", "1a", 0, 0, 0], ["B", "2i", 0.1474, 0.8292, 0.2055], ["C", "2i", 0.0672, 0.2564, 0.8663], ["C", "2i", 0.12, 0.3008, 0.2929], ["C", "2i", 0.1627, 0.0387, 0.3041], ["C", "2i", 0.1999, 0.3998, 0.4535], ["C", "2i", 0.2398, 0.1354, 0.4683], ["C", "2i", 0.2376, 0.7467, 0.3192], ["C", "2i", 0.2567, 0.8039, 0.0562], ["C", "2i", 0.2601, 0.3147, 0.5433], ["C", "2i", 0.2944, 0.8748, 0.8414], ["C", "2i", 0.4039, 0.71, 0.0206], ["C", "2i", 0.4399, 0.7837, 0.8034], ["C", "2i", 0.4947, 0.6982, 0.8946]], "relaxed_in": "r²SCAN+rVV10", "starting_structure": "a measured one from the Crystallography Open Database"}, "ground_state": {"method": "r²SCAN+rVV10", "program": "dft", "energy_above_hull_meV_per_atom": 212, "band_gap_eV": 2.28, "magnetic_order": "none"}, "notes_on_the_results": {"notes": ["The gap with spin–orbit coupling is HSE06's, less the 0.01 eV that the coupling takes from the gap in r²SCAN on this structure.", "The remaining notes are on the crystal's structure and ground state.", "Its volume ends 7% smaller than in the measured structure from which it began. The calculation leaves out thermal and zero-point expansion."]}, "run_times": {"this_property": ["HSE06 single point with band energies (59 atoms, 3×3×3 k-mesh, bands at 7 k-points): 25 s on 32 vCPUs (AMD EPYC).", "r²SCAN single point, 2 runs (59 atoms): 10 s (3×3×3 k-mesh) and 21 s (96 k-points) on 16 vCPUs (AMD EPYC).", "r²SCAN single point with band energies, 3 runs (59 atoms, 3×3×3 k-mesh): from 12 s (bands at 30 k-points) to 21 s (bands at 107 k-points) on 16 vCPUs, summing to 47 s.", "r²SCAN+SOC single point with band energies (59 atoms, 3×3×3 k-mesh, with a search for the band edges over many further k-points): 25 s on 16 vCPUs (AMD EPYC).", "Together these used 41 vCPU-minutes.", "Of these, the runs added for a study of the band edges with spin–orbit coupling (methods run: r²SCAN, r²SCAN+SOC) used 27 vCPU-minutes.", "A calculation may also rest on runs that weren't added for it."]}}